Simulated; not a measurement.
{"formula": "Er2O2(CN2)", "space_group": "P-3m1", "property": "Bader charges", "method": {"name": "r²SCAN, with Bader's analysis of the density", "program": "our DFT code", "known_error": "In our tests on ten compounds of lanthanides with 4f in the core, our DFT code's charge on the lanthanide was 0.03 to 0.08 e higher than VASP's, and no other element's differed by more."}, "notes": ["A Bader charge is not an oxidation state: in a salt it's usually smaller, and in an alloy it also counts how the atoms share the space.", "Our own script averages the atoms' charges, and gives any maximum of the density on a bond between two like atoms of a non-metal or metalloid to those atoms.", "The remaining notes are on the crystal's structure and ground state.", "Er is calculated as trivalent, with its 4f electrons held in the core, so their moment and levels are left out. Its PAW file is pslibrary's, regenerated with an added f projector that was set by agreement with VASP.", "The gap in r²SCAN is usually too narrow, but the 4f levels that are left out, above all Pr's and Tb's, can really lie inside a wide gap, and make the real one narrower still."], "structure": {"cell": {"a": 3.656, "c": 8.11}, "sites": [["Er", "2d", "1/3", "2/3", 0.3237], ["C", "1a", 0, 0, 0], ["O", "2d", "1/3", "2/3", 0.6025], ["N", "2c", 0, 0, 0.1512]], "relaxed_in": "r²SCAN", "starting_structure": "a calculated one from the Materials Project"}, "values": {"mean_charges_e": {"Er": 2.18, "C": 1.76, "O": -1.4, "N": -1.66}, "mean_basin_volumes_Å3": {"Er": 13.0, "C": 7.3, "O": 13.0, "N": 17.3}}, "ground_state": {"method": "r²SCAN", "program": "our DFT code", "energy_above_hull_meV_per_atom": 0, "magnetic_order_without_4f_moments": "none"}, "notes_on_the_results": {"notes": ["The remaining notes are on the crystal's structure and ground state.", "An estimate puts this formula's other structure higher. It rests on a stored DFT result in VASP's r²SCAN, shifted by a fit to the scale of our DFT code's r²SCAN. Only the shift depends on a structure that a learned potential relaxed."]}, "run_times": {"this_property": ["Our DFT code, r²SCAN single point with Bader charges (7 atoms, 500 k-points): 8 s on 4 vCPUs (AMD EPYC)."]}}